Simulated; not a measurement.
{"formula": "C12H18Br4", "space_group": "Cc", "property": "point defect", "of": {"defect": "Se on Br's site", "site": ["Br", "4a", 0.2901, 0.46, 0.6397]}, "method": {"name": "HSE06 supercell at one k-point, with the atoms held where r²SCAN+rVV10 left them after a search in PBEsol, and corrected for its size", "program": "VASP 6.6.1, with our DFT code for the band gap and the permittivities, and pydefect 0.10.1 for the correction"}, "notes": ["Charges from +1 to −1 were calculated, in a supercell of 204 atoms whose images lie 11.4 Å apart. There, at one mean-value k-point, away from Γ, VASP relaxed 14 defect structures with PBEsol, and then, with r²SCAN+rVV10, the best at each charge that the defect held. A relaxation stops, often at its first step in the second functional, once it is predicted to gain under 4 meV more in the first or 8 meV in the second, and that gain is counted. One that runs out of steps may have up to 50 meV left. The size correction (after Kumagai and Oba) uses a static permittivity of 2.9 to 3.2 by axis. Of three sites it is on the one that is lowest at a charge of −1, by 0.07 and 0.20 eV in PBEsol. Its other charges were started only there, and on another site its levels may differ. Of the four sites that Br has, only three were calculated.", "Each charge's spin was chosen at a k-point that splits degenerate levels, and in PBEsol unless another came close there, so a higher one may be the true one. Only the nearest neighbours are listed, so longer bonds may be left out.", "The remaining notes are on the crystal's structure and ground state.", "In a crystal of molecules, the gap in r²SCAN+rVV10 was typically 35 to 45% narrower than by G₀W₀ in our tests."], "values": {"host_band_gap_eV": 5.36, "stable_charges": [1, 0, -1], "transition_levels": [{"charges": "+1/0", "above_valence_band_eV": 0.08, "below_conduction_band_eV": 5.28}, {"charges": "0/-1", "above_valence_band_eV": 2.95, "below_conduction_band_eV": 2.41}]}, "structure": {"cell": {"a": 6.545, "b": 31.113, "c": 7.548, "beta": 108.2}, "sites": [["C", "4a", 0, 0.0491, 0], ["C", "4a", 0.0085, 0.0815, 0.685], ["C", "4a", 0.1967, 0.1051, 0.2447], ["C", "4a", 0.2086, 0.1086, 0.7373], ["C", "4a", 0.2106, 0.0658, 0.1306], ["C", "4a", 0.2081, 0.1514, 0.7276], ["C", "4a", 0.3346, 0.1904, 0.0943], ["C", "4a", 0.3914, 0.2121, 0.9366], ["C", "4a", 0.3915, 0.4221, 0.3332], ["C", "4a", 0.4026, 0.1796, 0.7861], ["C", "4a", 0.4097, 0.1286, 0.3313], ["C", "4a", 0.4786, 0.1535, 0.1872], ["H", "4a", 0.0342, 0.3948, 0.899], ["H", "4a", 0.021, 0.017, 0.9513], ["H", "4a", 0.0443, 0.2709, 0.4905], ["H", "4a", 0.0487, 0.34, 0.3345], ["H", "4a", 0.0436, 0.0492, 0.6457], ["H", "4a", 0.0539, 0.1681, 0.6786], ["H", "4a", 0.0766, 0.1268, 0.1556], ["H", "4a", 0.1312, 0.0956, 0.3552], ["H", "4a", 0.1702, 0.1782, 0.043], ["H", "4a", 0.2333, 0.4362, 0.2646], ["H", "4a", 0.2682, 0.2361, 0.8747], ["H", "4a", 0.3184, 0.0707, 0.0474], ["H", "4a", 0.3629, 0.0918, 0.784], ["H", "4a", 0.3642, 0.3899, 0.3804], ["H", "4a", 0.3941, 0.1505, 0.4391], ["H", "4a", 0.3921, 0.4044, 0.0615], ["H", "4a", 0.4161, 0.1984, 0.6675], ["H", "4a", 0.4901, 0.132, 0.0766], ["Br", "4a", 0.2785, 0.3263, 0.7948], ["Br", "4a", 0.2901, 0.46, 0.6397], ["Br", "4a", 0.3119, 0.2344, 0.2777], ["Br", "4a", 0.3645, 0.02, 0.3069]], "relaxed_in": "r²SCAN+rVV10", "starting_structure": "a measured one from the Crystallography Open Database"}, "ground_state": {"method": "r²SCAN+rVV10", "program": "our DFT code", "energy_above_hull_meV_per_atom": 88, "magnetic_order": "none"}, "notes_on_the_results": {"notes": ["VASP then ran HSE06 on three of the defect's structures and on the perfect cell, with the atoms held. Those are the states that were stable in r²SCAN or might become so, and the hybrid hasn't tested any other charge. The valence-band top is the perfect cell's highest level, moved by r²SCAN's step from its k-point to the true top, and the gap of 5.4 eV is HSE06's by our DFT code.", "As the Fermi level rises through the gap, the defect's charge goes from +1 to 0, then −1. (+1/0) lies 0.08 eV above the valence-band top and 5.28 eV below the conduction-band bottom. (0/−1) lies 2.95 eV above the valence-band top and 2.41 eV below the conduction-band bottom.", "Counting from the valence-band top, the study from r²SCAN+rVV10's energies, in the same gap, has (+1/0) at 0.25 eV; (0/−1) at 2.81 eV.", "At a charge of −1, it has 1 C at 2.00 Å, where Br had 1 C at 2.00 Å. At a charge of 0, with one unpaired electron and 88% of the atoms' spin on one Se, it has 1 C at 1.98 Å, where Br had 1 C at 2.00 Å. At a charge of +1, with two unpaired electrons and 74% of the atoms' spin on one Se, it has 1 C at 1.95 Å, where Br had 1 C at 2.00 Å, and lies 0.7 Å off the site.", "The level (+1/0) lies so near the valence-band top that the charge +1 may not be stable. In the study in r²SCAN, the last hole at a charge of +1 is bound hardly more deeply, if at all, than one that traps itself in the perfect crystal, which gains perhaps 0.18 eV with its self-interaction avoided. So it may belong or pass to the host, and that charge may not be stable. HSE06 often makes so wide a gap too narrow, by a few tenths of an eV or, in the widest, by over 2 eV, so levels may lie further from one edge or both than is given, and one just inside the true gap may be missed."], "on_the_method": {"known_error": "Only two deep acceptors' levels were checked, which were 0.06 and 0.13 eV deeper than measured."}}, "run_times": {"this_property": ["Our DFT code, r²SCAN single point, 2 runs (68 atoms): 12 s (15 k-points) and 27 s (60 k-points) on 16 vCPUs (AMD EPYC).", "Our DFT code, r²SCAN single point with band energies, 3 runs (68 atoms): from 17 s (15 k-points, bands at 13 k-points) to 29 s (15 k-points, bands at 35 k-points) on 16 vCPUs (AMD EPYC), summing to 65 s.", "Our DFT code, HSE06 single point with band energies (68 atoms, 9 k-points, bands at 2 k-points): 2.0 min on 32 vCPUs (AMD EPYC).", "Our DFT code, r²SCAN DFPT Γ-point phonons, permittivity and Born charges with their ground state (68 atoms, 15 k-points, further k-points of its own for the field's response): 5.5 min on 16 vCPUs (AMD EPYC).", "pydefect, finite-size charge corrections, 16 runs: 2 to 4 s each on 4 vCPUs, summing to 40 s.", "Its runs, timed or not, include those on the perfect crystal, and the semilocal search for the defect's structures."]}}